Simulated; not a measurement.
{"material": "amorphous Si₇₇N₂₃ at 2.402 g/cm³", "family": "covalent amorphous films", "design": {"base": "Si", "second": "N", "second_percent": 23, "third": null, "third_percent": 0, "fourth": null, "fourth_percent": 0, "packing": 95}, "nominal_atomic_percent": {"N": 23.0, "Si": 77.0}, "method": "One cell of this glass, which learned potentials quenched from the melt and DFT then relaxed. One cell's values scatter about the glass's. Springs hindered gas molecules from forming while it was hot, and where there is Si they also hinder any O from bonding to C or H. The density is an input. So fast a quench leaves far more dangling bonds than a real film has, and the composition may really crystallise or unmix. VASP then calculated the cells in r²SCAN+rVV10 at one k-point, without spin. A cell counts as relaxed if no force is over 0.15 eV/Å. A learned potential proposes how the ions follow a strain or a field, and directions in which it slides are pinned. That can leave one cell's modulus a fifth too high. The moduli are Voigt's averages, an upper bound. Neighbours are counted within 0.4 Å of the sum of their covalent radii but not across four-membered rings, and their means are over the atoms other than hydrogen. The mean bond length averages each kind of bond's median, and leaves out bonds to hydrogen. The formation energy is from the elements' crystals and molecules, whose runs had their own cutoff and k-meshes, with no correction. The electrons' responses are plain r²SCAN's. The spectrum is of independent electrons on a finer mesh, with the empty bands raised by HSE06's shift. The index is at 633 nm, from ε∞ in a finite field, with that spectrum's dispersion. A defect's absorption can pull a cell's index below √ε∞.", "check_against_measurements": {"summary": "Against measurements on deposited films, at their measured densities, this method's mean error, and its root-mean-square error in a change, were: Young's modulus 15% high and 31% (9 cases, and 4 with no value); index 31% high and 76% (10 cases, and 7 with no value); dielectric constant κ 4% low and 23% (13 cases, and 1 with no value). Over amorphous materials of all sorts, they were 1% high and 2% for 50 bond lengths, and 1% high and 13% for 53 coordination numbers. The index did no better than predicting no change. No formation energy or thermal conductivity was compared.", "properties": {"Young's modulus": {"bar": "missed, with an error in a change of 31%, against a bar of 22% and 143% for predicting no change", "least_change_taken_as_resolved": "37%"}, "dielectric constant κ": {"bar": "missed, with an error in a change of 23%, against a bar of 15% and 40% for predicting no change", "least_change_taken_as_resolved": "27%"}, "mean bond length": {"bar": "missed, with an error in a change of 2.7% among films, against a bar of 2% and 22% for predicting no change", "least_change_taken_as_resolved": "4%"}, "mean coordination number": {"bar": "missed, with an error in a change of 13% (15% among films), against a bar of 10% and 69% for predicting no change", "least_change_taken_as_resolved": "17%"}}, "failed": {"refractive index": "an error in a change of 76%, against a bar of 3.5% and 18% for predicting no change"}}, "atoms_in_the_cell": {"N": 24, "Si": 79}, "density_g_per_cm3": 2.402, "youngs_modulus_gpa": 136.417, "mean_coordination": 3.748, "mean_bond_length_angstrom": 2.132, "formation_energy_ev_per_atom": -0.208, "pressure_gpa": -0.718, "bulk_modulus_gpa": 92.262, "shear_modulus_gpa": 54.412, "hse06_gap_between_levels_at_gamma_ev": 0.587, "failures": ["It gave no response to a field. Its ε∞ was very uneven or far too large, as a level in the gap can make it, and is left out."], "structure_from_the_learned_potential": {"cubic_cell_side_angstrom": 12.088, "positions_angstrom": {"N": [[11.428, 5.678, 4.498], [7.378, 8.124, 4.561], [9.926, 3.297, 1.866], [9.02, 4.452, 11.701], [11.615, 10.623, 2.82], [6.768, 6.005, 6.546], [8.751, 10.654, 5.02], [5.836, 4.577, 4.231], [9.899, 0.704, 3.175], [9.571, 3.054, 9.292], [10.545, 3.051, 4.521], [9.977, 4.342, 6.849], [8.591, 5.318, 4.584], [5.135, 2.25, 2.903], [7.906, 2.727, 3.645], [7.441, 4.814, 1.966], [7.14, 0.147, 3.102], [10.728, 8.775, 0.888], [8.452, 5.497, 9.003], [6.033, 4.327, 8.513], [7.448, 2.23, 1.03], [8.877, 10.076, 2.605], [10.165, 8.289, 3.757], [6.14, 7.125, 9.003]], "Si": [[0.531, 5.045, 3.3], [7.448, 4.42, 3.649], [2.221, 3.518, 4.188], [8.741, 11.039, 6.761], [3.59, 5.508, 6.815], [4.019, 7.122, 10.894], [4.854, 5.072, 11.668], [9.781, 7.436, 6.768], [10.764, 8.651, 10.041], [7.946, 6.709, 5.521], [4.313, 6.238, 2.433], [2.425, 3.437, 6.624], [11.355, 3.009, 9.435], [1.125, 0.25, 5.133], [0.318, 1.48, 10.891], [7.515, 7.726, 0.253], [0.974, 10.427, 3.801], [3.859, 1.029, 3.106], [4.722, 11.53, 11.204], [3.119, 4.081, 0.926], [4.273, 11.421, 1.55], [0.279, 0.115, 7.501], [4.443, 3.903, 3.214], [10.558, 5.375, 11.812], [5.525, 1.539, 10.383], [0.852, 8.66, 5.338], [2.077, 6.062, 1.671], [11.136, 7.352, 4.887], [10.825, 12.072, 11.993], [7.703, 9.888, 1.202], [2.757, 9.853, 2.354], [2.832, 7.462, 5.571], [10.145, 4.631, 5.127], [8.692, 11.635, 3.557], [6.319, 5.932, 1.203], [6.159, 10.805, 2.648], [10.096, 9.414, 7.892], [6.58, 11.153, 7.765], [6.591, 10.449, 10.082], [8.443, 3.708, 1.049], [6.926, 5.82, 8.275], [9.956, 5.606, 8.1], [0.229, 9.851, 7.28], [3.451, 1.443, 7.515], [7.242, 1.134, 11.807], [9.137, 2.927, 7.576], [4.951, 10.391, 6.23], [9.578, 2.408, 3.288], [11.589, 9.888, 11.863], [0.675, 7.35, 9.862], [6.078, 3.785, 10.174], [4.398, 7.014, 8.598], [1.514, 1.58, 2.786], [8.44, 11.314, 11.518], [11.487, 4.038, 1.457], [10.086, 0.817, 7.04], [11.651, 5.308, 9.696], [1.761, 9.673, 0.211], [3.965, 8.146, 3.629], [8.448, 4.12, 10.128], [1.919, 7.423, 11.846], [6.165, 8.125, 10.447], [1.876, 9.092, 8.734], [6.805, 1.804, 2.666], [5.892, 9.168, 4.401], [3.518, 0.191, 5.459], [11.409, 1.842, 5.461], [1.224, 2.668, 0.674], [3.669, 8.769, 7.297], [5.67, 4.755, 5.927], [0.353, 2.65, 7.351], [11.369, 0.196, 2.279], [5.717, 1.193, 8.101], [1.815, 0.532, 9.24], [2.645, 10.682, 10.351], [10.536, 9.359, 2.452], [6.669, 3.137, 7.315], [8.711, 9.124, 4.178], [9.836, 7.622, 11.958]]}}, "structure_relaxed_by_dft": {"cubic_cell_side_angstrom": 12.088, "positions_angstrom": {"N": [[11.458, 5.681, 4.524], [7.344, 8.122, 4.584], [9.946, 3.309, 1.897], [9.054, 4.406, 11.692], [11.547, 10.549, 2.772], [6.78, 6.018, 6.579], [8.731, 10.63, 5.03], [5.888, 4.634, 4.244], [9.853, 0.685, 3.188], [9.571, 3.056, 9.278], [10.569, 3.028, 4.548], [9.959, 4.331, 6.859], [8.624, 5.334, 4.604], [5.237, 2.321, 2.927], [7.939, 2.736, 3.659], [7.461, 4.81, 1.964], [7.121, 0.125, 3.094], [10.682, 8.731, 0.864], [8.455, 5.49, 9.021], [6.028, 4.337, 8.536], [7.504, 2.203, 1.025], [8.848, 10.045, 2.609], [10.129, 8.233, 3.755], [6.126, 7.116, 9.042]], "Si": [[0.58, 5.078, 3.331], [7.488, 4.435, 3.658], [2.362, 3.689, 4.247], [8.717, 11.017, 6.77], [3.573, 5.513, 6.832], [4.004, 7.082, 10.884], [4.829, 5.034, 11.679], [9.791, 7.446, 6.782], [10.806, 8.66, 10.016], [7.945, 6.711, 5.536], [4.355, 6.302, 2.39], [2.446, 3.429, 6.663], [11.356, 2.996, 9.437], [1.121, 0.438, 4.645], [0.259, 1.479, 10.964], [7.513, 7.699, 0.221], [0.934, 10.436, 3.704], [4.004, 1.106, 3.118], [4.652, 11.535, 11.177], [3.134, 4.015, 0.979], [4.273, 11.467, 1.533], [0.13, 0.189, 7.74], [4.505, 4.005, 3.183], [10.574, 5.367, 11.813], [5.517, 1.514, 10.38], [0.856, 8.706, 5.3], [2.118, 6.044, 1.655], [11.139, 7.356, 4.897], [10.747, 12.055, 11.995], [7.683, 9.845, 1.187], [2.775, 9.868, 2.342], [2.815, 7.453, 5.539], [10.174, 4.619, 5.144], [8.665, 11.608, 3.566], [6.332, 5.914, 1.178], [6.142, 10.784, 2.616], [10.156, 9.442, 7.87], [6.549, 11.132, 7.758], [6.523, 10.436, 10.078], [8.467, 3.696, 1.058], [6.927, 5.829, 8.305], [9.956, 5.589, 8.107], [0.279, 9.984, 7.203], [3.429, 1.394, 7.518], [7.262, 1.121, 11.799], [9.099, 2.923, 7.567], [4.928, 10.397, 6.213], [9.598, 2.399, 3.308], [11.566, 9.881, 11.883], [0.705, 7.353, 9.813], [6.049, 3.765, 10.188], [4.383, 6.999, 8.594], [1.826, 1.815, 2.891], [8.366, 11.261, 11.493], [11.506, 4.059, 1.502], [10.022, 0.811, 7.081], [11.672, 5.3, 9.685], [1.727, 9.623, 0.234], [3.963, 8.164, 3.616], [8.446, 4.101, 10.128], [1.917, 7.384, 11.834], [6.121, 8.141, 10.47], [1.893, 9.111, 8.667], [6.86, 1.808, 2.675], [5.876, 9.193, 4.402], [3.487, 0.178, 5.424], [11.403, 1.79, 5.497], [1.193, 2.641, 0.751], [3.694, 8.739, 7.256], [5.678, 4.782, 5.932], [0.375, 2.581, 7.356], [11.27, 0.132, 2.231], [5.702, 1.178, 8.086], [1.767, 0.499, 9.359], [2.587, 10.631, 10.381], [10.476, 9.289, 2.432], [6.641, 3.141, 7.327], [8.691, 9.098, 4.185], [9.819, 7.601, 11.893]]}}, "run_times": ["melt and quenches on learned NEPs in LAMMPS, and an anneal on PET-MAD-S 1.6, 6 runs (97 to 103 atoms): 2,251 to 2,539 s each on 4 vCPUs (Intel Xeon).", "r²SCAN+rVV10 relaxation in VASP, 6 runs (97 to 103 atoms): 638 to 1,622 s each on 16 vCPUs (AMD EPYC, Intel Xeon).", "r²SCAN response to a field in VASP, with no result: 60 s on 16 vCPUs (AMD EPYC).", "r²SCAN+rVV10 elastic constants in VASP, 6 runs (97 to 103 atoms): 744 to 1,733 s each on 16 vCPUs (AMD EPYC, Intel Xeon).", "HSE06 levels in VASP, 4 runs (97 to 103 atoms): 112 to 133 s each on 16 vCPUs (AMD EPYC).", "r²SCAN optical spectrum in VASP, 4 runs (97 to 103 atoms): 366 to 695 s each on 16 vCPUs (AMD EPYC, Intel Xeon).", "r²SCAN response to a field in VASP, 3 runs (97 to 103 atoms): 2,268 to 2,997 s each on 16 vCPUs (AMD EPYC).", "r²SCAN+rVV10 force constants in VASP, 3 runs (97 to 103 atoms): 513 to 749 s each on 16 vCPUs (AMD EPYC, Intel Xeon)."]}